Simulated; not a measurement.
{"formula": "C10H14O3Se", "space_group": "P-1", "property": "spin–orbit splittings at the band edges", "method": {"name": "r²SCAN with spin–orbit coupling", "program": "dft", "known_error": "In our tests on 11 semiconductors with no atom heavier than tellurium, r²SCAN's split-off energies were typically 5% under the measured ones (in Carrier and Wei, arXiv:cond-mat/0403409), while its gaps are usually too narrow, and its spin splittings have had only one test against measurement (Sakano et al., arXiv:1205.3005)."}, "notes": ["The bands, and so the gap, were made self-consistent with spin–orbit coupling, with no atom moved.", "The crystal has an inversion, which with time reversal keeps every level twofold, so no band's spins are split.", "Coordinates of k are in the reciprocal axes of the conventional cell.", "The remaining notes are on the crystal's structure and ground state.", "In a crystal of molecules, the gap in r²SCAN+rVV10 was typically 35 to 45% narrower than by G₀W₀ in our tests."], "structure": {"cell": {"a": 6.284, "b": 9.212, "c": 9.309, "alpha": 72.94, "beta": 73.75, "gamma": 81.59}, "sites": [["C", "2i", 0.0141, 0.2186, 0.4368], ["C", "2i", 0.0888, 0.1781, 0.1988], ["C", "2i", 0.1012, 0.53, 0.7009], ["C", "2i", 0.1484, 0.443, 0.2787], ["C", "2i", 0.1563, 0.7669, 0.7708], ["C", "2i", 0.1756, 0.6927, 0.6393], ["C", "2i", 0.273, 0.5763, 0.2614], ["C", "2i", 0.303, 0.8998, 0.7178], ["C", "2i", 0.3047, 0.9708, 0.844], ["C", "2i", 0.4175, 0.1172, 0.7903], ["H", "2i", 0.0303, 0.8434, 0.4412], ["H", "2i", 0.1423, 0.095, 0.131], ["H", "2i", 0.1466, 0.4676, 0.8084], ["H", "2i", 0.1666, 0.4659, 0.6136], ["H", "2i", 0.1966, 0.685, 0.8726], ["H", "2i", 0.2005, 0.6226, 0.3613], ["H", "2i", 0.2609, 0.9881, 0.6197], ["H", "2i", 0.259, 0.6651, 0.1563], ["H", "2i", 0.3393, 0.7017, 0.558], ["H", "2i", 0.3065, 0.2084, 0.7388], ["H", "2i", 0.4484, 0.5429, 0.2559], ["H", "2i", 0.4304, 0.8897, 0.3005], ["H", "2i", 0.4554, 0.1443, 0.8863], ["H", "2i", 0.4766, 0.8605, 0.6745], ["O", "2i", 0.1191, 0.1119, 0.3507], ["O", "2i", 0.1665, 0.3271, 0.4161], ["O", "2i", 0.2226, 0.9128, 0.9805], ["Se", "2i", 0.2819, 0.3544, 0.0948]], "relaxed_in": "r²SCAN+rVV10", "starting_structure": "a measured one from the Crystallography Open Database"}, "values": {"r²SCAN_gap_without_the_coupling_eV": 3.65, "r²SCAN_gap_with_the_coupling_eV": 3.65, "valence_top_at": "zone-boundary point k = (0.5, 0, 0.5)", "conduction_bottom_at": "near k = (0.08, −0.33, 0.33)", "valence_spin_splitting_meV": 0, "valence_spin_splitting_coefficient_α_eV_Å": 0, "conduction_spin_splitting_meV": 0, "conduction_spin_splitting_coefficient_α_eV_Å": 0}, "ground_state": {"method": "r²SCAN+rVV10", "program": "dft", "energy_above_hull_meV_per_atom": 180, "magnetic_order": "none"}, "notes_on_the_results": {"notes": ["Without the coupling, neither edge is a threefold level that lies clear of the other bands, so no split-off energy is given."]}, "run_times": {"this_property": ["r²SCAN single point, 2 runs (56 atoms): 7 s (24 k-points) and 20 s (80 k-points) on 16 vCPUs (AMD EPYC).", "r²SCAN single point with band energies, 3 runs (56 atoms, 24 k-points): from 13 s (bands at 45 k-points) to 17 s (bands at 61 k-points) on 16 vCPUs (AMD EPYC), summing to 46 s.", "r²SCAN+SOC single point with band energies (56 atoms, 24 k-points, with a search for the band edges over many further k-points): 20 s on 16 vCPUs (AMD EPYC).", "Together these used 25 vCPU-minutes."]}}